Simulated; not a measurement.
{"formula": "BaLa2CuO5", "space_group": "I4cm", "property": "Bader charges", "method": {"name": "r²SCAN+U (U = 3 eV on Cu), with Bader's analysis of the density", "program": "our DFT code", "known_error": "In our tests on over 100 crystals, our DFT code's and VASP's mean charges of an element differed by 0.01 e in the median, and by about 0.3 e at most, in perchlorates, where our DFT code's match a calculation with all the electrons."}, "notes": ["Sites are numbered by element in the order of the structure's list, and are given only where an element's atoms differ by 0.05 e or more.", "A Bader charge is not an oxidation state: in a salt it's usually smaller, and in an alloy it also counts how the atoms share the space.", "Our own script averages the atoms' charges, and gives any maximum of the density on a bond between two like atoms of a non-metal or metalloid to those atoms.", "The remaining notes are on the crystal's structure and ground state.", "In our tests on ten oxides and oxychlorides of divalent Cu, the gap in r²SCAN with a U missed measured ones by 0.4 eV on average, and was from 1.0 too narrow to 0.4 too wide.", "r²SCAN+U can choose the wrong magnetic order, or give one to a crystal that really has none.", "With a U, an order of the d orbitals can distort a crystal far more than it really does."], "caution": "The crystal's structure or ground state is in some doubt; see the notes after the results.", "structure": {"cell": {"a": 6.879, "c": 11.658}, "sites": [["Ba", "4a", 0, 0, 0], ["La", "8c", 0.1738, 0.6738, 0.2488], ["Cu", "4b", 0.5, 0, 0.4948], ["O", "4a", 0, 0, 0.2502], ["O", "8c", 0.1416, 0.6416, 0.8831], ["O", "8c", 0.1434, 0.6434, 0.6192]], "relaxed_in": "r²SCAN+U (U = 3 eV on Cu)", "starting_structure": "a calculated one from the Alexandria database"}, "values": {"mean_charges_e": {"Ba": 1.56, "La": 2.07, "Cu": 1.04, "O": -1.35}, "charges_of_unlike_sites_e": {"O1": -1.4, "O2": -1.31, "O3": -1.36}, "mean_basin_volumes_Å3": {"Ba": 23.4, "La": 17.4, "Cu": 11.2, "O": 13.7}}, "ground_state": {"method": "r²SCAN+U", "program": "our DFT code", "energy_above_hull_meV_per_atom": 50, "magnetic_order": "ferromagnetic", "kind_of_order_is_decided_in_this_method": false}, "notes_on_the_results": {"notes": ["The remaining notes are on the crystal's structure and ground state.", "The crystal's relaxation began in space group I4/mcm with 18 atoms in the primitive cell, and didn't keep that symmetry.", "The crystal lies 50 meV per atom above another structure of this formula, one from our own calculations in space group P4/mbm.", "The magnetic order is undecided, since the lowest states are too close to rank with confidence.", "The gap depends on the order: in r²SCAN+U and on the same k-points, another state, with opposed spins and no net moment, has a gap that is 0.08 eV wider."]}, "run_times": {"this_property": ["Our DFT code, r²SCAN+U single point with Bader charges (18 atoms, 128 k-points, spin-polarised): 97 s on 4 vCPUs (AMD EPYC)."]}}